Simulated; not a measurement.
{"formula": "Zr4Co7Ge6", "space_group": "Im-3m", "property": "Bader charges", "method": {"name": "r²SCAN, with Bader's analysis of the density", "program": "our DFT code", "known_error": "In our tests on over 100 crystals, our DFT code's and VASP's mean charges of an element differed by 0.01 e in the median, and by about 0.3 e at most, in perchlorates, where our DFT code's match a calculation with all the electrons."}, "notes": ["Sites are numbered by element in the order of the structure's list, and are given only where an element's atoms differ by 0.05 e or more.", "A range is over the atoms of one site, which the magnetic order or its distortion makes unlike.", "A Bader charge is not an oxidation state: in a salt it's usually smaller, and in an alloy it also counts how the atoms share the space.", "Our own script averages the atoms' charges, and gives any maximum of the density on a bond between two like atoms of a non-metal or metalloid to those atoms.", "Electrons between the atoms, as in an electride, count as an atom's unless the density has a maximum there.", "The remaining notes are on the crystal's structure and ground state.", "r²SCAN can give a metal moments that are too large, or that the real one lacks, and can choose the wrong order."], "caution": "The crystal's structure or ground state is in some doubt; see the notes after the results.", "structure": {"cell": {"a": 7.852}, "sites": [["Zr", "8c", 0.25, 0.25, 0.25], ["Co", "2a", 0, 0, 0], ["Co", "12d", 0.25, 0, 0.5], ["Ge", "12e", 0.3171, 0, 0]], "relaxed_in": "r²SCAN", "starting_structure": "a calculated one from the Materials Project"}, "values": {"mean_charges_e": {"Zr": 1.64, "Co": -0.41, "Ge": -0.61}, "charges_of_unlike_sites_e": {"Co1": -0.25, "Co2": {"from": -0.46, "to": -0.4}}, "mean_basin_volumes_Å3": {"Zr": 13.0, "Co": 13.0, "Ge": 16.5}}, "ground_state": {"method": "r²SCAN", "program": "our DFT code", "energy_above_hull_meV_per_atom": 0, "magnetic_order": "ferrimagnetic"}, "notes_on_the_results": {"notes": ["The remaining notes are on the crystal's structure and ground state.", "A non-collinear magnetic order, of which none was calculated, is likely to be lower.", "In its magnetic order, a distortion strains the crystal by up to 0.4% and shifts atoms by up to 0.02 Å, which is averaged out in the structure that is given."]}, "run_times": {"this_property": ["Our DFT code, r²SCAN single point with Bader charges (17 atoms, 8×8×8 k-mesh, spin-polarised): 78 s on 16 vCPUs (AMD EPYC)."]}}